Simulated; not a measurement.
{"formula": "Sr2SnBi2", "space_group": "P4/mbm", "property": "plasma frequency and Fermi velocity", "method": {"name": "r²SCAN+rVV10", "program": "The DFT code and BoltzTraP2 26.3.1", "known_error": "In our tests on 28 metals, its plasma frequencies missed the measured ones by 13% in the median and were mostly too high, most of all in the magnets Fe and FeSn, at 1.7 and 2.6 times the measured."}, "notes": ["BoltzTraP2 interpolated the bands from 420 irreducible k-points. The sums over the Fermi surface are at 300 K, without spin–orbit coupling. The plasma frequency is Drude's, unscreened. All electrons are taken to have one mean free path λ, which isn't calculated. Correlations that make electrons heavier are left out."], "structure": {"cell": {"a": 8.453, "c": 4.784}, "sites": [["Sr", "4g", 0.1731, 0.6731, 0], ["Sn", "2b", 0, 0, 0.5], ["Bi", "4h", 0.3685, 0.8685, 0.5]], "relaxed_in": "r²SCAN+rVV10", "starting_structure": "a calculated one from the Alexandria database"}, "values": {"plasma_frequency_eV": 4.0, "rms_fermi_velocity_1e5_m_per_s": 6.15, "resistivity_times_mean_free_path_1e-16_ohm_m2": 21.0, "lowest_plasma_frequency_eV": 3.55, "highest_plasma_frequency_eV": 4.21, "resistivity_times_mean_free_path_along_best_axis_1e-16_ohm_m2": 19.1, "resistivity_times_mean_free_path_along_worst_axis_1e-16_ohm_m2": 26.2}, "ground_state": {"method": "r²SCAN+rVV10", "program": "dft", "energy_above_hull_meV_per_atom": 86, "magnetic_order": "none"}, "notes_on_the_results": {"notes": ["The plasma frequency is 4.21 eV in the ab plane and 3.55 along c, with a root mean square of 4.00. On their own k-mesh, these sums have 0.55 states per eV and atom at the Fermi level.", "The resistivity times λ is 19.1 × 10⁻¹⁶ Ω m² in the ab plane and 26.2 along c, with a harmonic mean of 21.0.", "The remaining notes are on the crystal's structure and ground state.", "Another structure of this formula, one from Alexandria in space group Immm, lies 47 meV per atom below the crystal."]}, "run_times": {"this_property": ["r²SCAN+rVV10 single point with band energies, 7 runs (10 atoms, 128 k-points): from 8 s (bands at 36 k-points) to 33 s (bands at 320 k-points) on 16 vCPUs (Intel Xeon), summing to 2.1 min.", "BoltzTraP2, band interpolation and Boltzmann transport, 4 runs (10 atoms, 5 bands): from 5 s (36 irreducible k-points) to 12 s (175 irreducible k-points) on 4 vCPUs (Intel Xeon), summing to 33 s.", "Together these used 37 vCPU-minutes."]}}